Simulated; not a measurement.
{"material": "amorphous SiO₂/largely crystalline HfO₂ with an oxide layer of La", "family": "dipole layers between amorphous silica and largely crystalline hafnia", "design": {"dopant": "La", "codopant": null, "share": 50}, "added_cations_1e14_per_cm2": {"La": 7.26}, "method": "Learned potentials made this structure. NEP89 quenched the two films, and PET-MAD relaxed them, and then, with every mass set to 25 u, melted the middle of the stack at 5000 K, held it at 3200 K for 4.5 ps, cooled it to 1400 K in 9 ps and then to 100 K, and relaxed it. r²SCAN at 500 eV (PAW, Γ point, dipole correction) then relaxed it for up to 12 steps, towards 0.12 eV/Å. Atoms tagged 0 stayed where the potentials put them, and those tagged 2 moved as one body. The undoped stacks' and crystalline oxides' values were calculated beforehand in the DFT code, with the same PAW files. A threshold shift is the vacuum step of a blank, which is the same stack with a layer of HfO₂, less this stack's.", "check_against_measurements": "This method missed its check: for six elements, differences between mean shifts were 0.32 V off, where 0.25 was allowed and predicting no change gives 0.44. That supports a large change's direction, and not its size. The other quantities are unchecked.", "limits": "There is no silicon channel, gate metal or fixed charge, and the layer was put at the interface by hand. The potentials have no explicit long-range electrostatics. PET-MAD's energies favour large dipoles more than r²SCAN's do, so it probably exaggerates differences between layers. The slab's free faces can set its gap. The melt's height is fixed by an assumed volume for each oxide, which the added thickness mostly repeats.", "note": "This is one small glass. Its step scatters from glass to glass by 0.6 to 1.2 V, depending on the layer, so only the mean of many is a prediction. A state's shares are as the DFT code divides it among the atoms, and another division would give other shares.", "zero_of_the_shifts": "The blank only adds HfO₂ to HfO₂, which should shift nothing, yet its vacuum step lies 0.26 ± 0.05 V from that of the stack with no layer, for an unknown cause. So the zero of these shifts is unsure by about that much, and those from the blank were mostly more negative than the measured ones.", "threshold_shift_of_all_cells_V": {"mean": -0.573, "standard_error": 0.06, "cells": 127, "mean_from_the_stack_with_no_layer": -0.309}, "r2SCAN": {"vacuum_step_hafnia_less_silica_eV": -0.735, "slab_gap_eV": 4.039, "highest_filled_state_shares": {"Si": 0.0, "O": 0.95, "Hf": 0.04, "La": 0.0}, "lowest_empty_state_shares": {"Si": 0.03, "O": 0.38, "Hf": 0.21, "La": 0.38}, "threshold_shift_V": -0.87, "largest_force_left_eV_per_angstrom": 0.05, "dopants": {"La": {"effective_coordination_number": 4.95, "oxygen_bond_angstrom": 2.406, "share_of_its_oxygens_on_Si": 0.49, "share_of_its_oxygens_on_Hf": 0.6}}, "Si_O_Si_bridges": 39, "oxygens_on_one_Si": 18, "O_O_bonds": 0}, "structure_from_the_learned_potentials": {"cell_angstrom": [10.5, 10.5, 30.0], "elements": "Si Si O O Si O O Si O Si Si Si O O O O Si Si O O O O Si O O O O O Si O Si O O O O O Si O Si O Si O O O O O O O O O Si O Si Si Si Si O Si O O O O O Si Si O O O O O O Si O Hf O Hf O O O O O O O O O Hf O Hf Hf O O O O O O Hf Hf O Hf Hf O O O O O O Hf Hf O Hf Hf Hf O O Hf O Hf O O Hf O Hf O O Hf Hf O Hf O O O O O O Hf O O O O Hf O Hf O O La La O La O La O O O La La O O O O La La O O O", "tags": "01100001000110100010110101011010010101101011100000010111000111101101010122212111112121121221121211112112222111212221222222221211222111221122111111111111111111111111", "positions_angstrom": [[4.136, 7.156, 6.538], [9.511, 1.768, 15.315], [7.766, 3.086, 11.407], [8.192, 3.64, 8.856], [0.783, 10.255, 6.19], [3.46, 0.611, 9.222], [5.888, 6.121, 8.757], [4.303, 7.293, 12.287], [10.328, 5.417, 8.135], [1.398, 2.364, 6.684], [1.23, 7.497, 6.109], [7.999, 7.953, 13.58], [0.32, 2.042, 16.264], [1.045, 3.868, 6.26], [3.877, 3.177, 11.952], [9.166, 0.664, 9.055], [3.33, 0.616, 7.615], [4.938, 7.411, 9.153], [4.788, 8.646, 12.88], [4.761, 0.127, 7.075], [4.975, 5.952, 12.931], [6.883, 7.01, 14.397], [5.347, 4.935, 7.735], [9.164, 5.934, 18.946], [4.253, 4.158, 8.644], [9.352, 7.923, 14.472], [7.31, 9.97, 7.291], [1.386, 6.209, 9.927], [9.399, 6.828, 11.184], [4.71, 5.647, 6.419], [8.762, 3.777, 10.379], [0.608, 2.029, 8.065], [0.932, 1.259, 5.555], [1.022, 0.695, 10.321], [3.703, 7.352, 8.097], [3.943, 1.417, 14.137], [5.804, 9.42, 7.359], [5.832, 1.173, 12.504], [3.791, 5.169, 16.655], [8.168, 1.87, 6.91], [10.491, 1.555, 9.45], [9.794, 10.191, 6.786], [8.633, 3.128, 15.26], [9.945, 1.341, 13.818], [2.209, 9.021, 10.797], [0.265, 6.257, 5.666], [1.03, 7.616, 7.739], [5.348, 8.243, 6.291], [2.071, 10.156, 7.208], [5.714, 8.797, 8.863], [7.937, 3.423, 7.283], [10.126, 2.814, 10.395], [8.584, 0.428, 7.533], [2.533, 0.111, 10.508], [4.301, 1.757, 12.558], [1.598, 8.189, 12.089], [6.418, 3.913, 7.106], [10.377, 4.962, 6.573], [2.784, 7.264, 5.681], [4.466, 7.08, 10.659], [0.193, 7.38, 11.992], [9.236, 5.237, 10.918], [6.398, 2.105, 16.003], [0.256, 6.779, 8.904], [5.787, 5.792, 14.321], [8.144, 7.318, 12.077], [2.973, 2.084, 6.985], [9.521, 7.498, 9.687], [0.846, 8.879, 5.339], [2.231, 5.386, 16.326], [8.918, 4.305, 6.328], [7.1, 3.548, 15.709], [3.602, 0.471, 24.597], [10.221, 7.469, 23.134], [6.088, 2.22, 22.833], [8.261, 5.403, 20.599], [6.085, 5.718, 22.841], [4.875, 3.926, 21.022], [7.203, 4.668, 16.856], [7.42, 8.869, 16.587], [4.787, 6.091, 15.624], [4.813, 8.543, 18.708], [0.836, 9.217, 22.841], [7.534, 9.492, 13.437], [0.834, 5.72, 22.847], [0.477, 7.344, 18.885], [9.022, 1.367, 18.473], [2.308, 2.22, 24.225], [7.294, 0.43, 17.517], [8.85, 3.968, 24.602], [8.811, 2.224, 22.638], [6.419, 4.318, 14.409], [9.884, 4.002, 20.966], [3.564, 2.226, 22.641], [3.986, 2.217, 19.248], [10.221, 3.969, 23.13], [3.375, 9.472, 17.627], [2.764, 0.954, 16.96], [5.893, 2.166, 20.391], [9.102, 2.134, 20.427], [6.086, 9.218, 22.838], [4.917, 0.378, 20.975], [7.552, 0.842, 20.814], [3.562, 9.217, 22.645], [3.599, 3.969, 24.6], [8.808, 5.718, 22.645], [2.307, 5.718, 24.23], [0.493, 0.619, 17.921], [4.74, 7.424, 21.05], [8.858, 9.352, 20.425], [2.307, 9.218, 24.229], [9.38, 8.798, 16.283], [8.85, 0.472, 24.592], [8.848, 7.469, 24.604], [7.556, 9.217, 24.226], [7.46, 7.902, 20.762], [10.224, 0.469, 23.125], [6.409, 3.968, 24.651], [3.559, 5.718, 22.644], [7.558, 2.22, 24.222], [3.598, 7.468, 24.598], [4.974, 0.47, 23.127], [6.411, 0.471, 24.651], [1.159, 3.967, 24.657], [4.484, 5.671, 20.158], [7.556, 5.718, 24.228], [0.654, 9.806, 16.188], [4.526, 1.964, 17.328], [1.161, 0.47, 24.652], [1.158, 7.471, 24.661], [6.408, 7.47, 24.654], [7.245, 9.632, 19.039], [6.324, 1.905, 18.496], [0.835, 2.284, 19.12], [4.97, 3.969, 23.126], [8.81, 9.215, 22.643], [10.239, 7.096, 16.918], [1.455, 5.654, 19.18], [0.836, 2.221, 22.838], [4.971, 7.467, 23.128], [4.131, 3.642, 16.405], [5.782, 9.051, 20.367], [5.253, 0.043, 16.994], [10.212, 7.803, 20.765], [0.392, 4.265, 17.911], [2.379, 1.308, 20.636], [10.217, 0.46, 21.0], [1.839, 0.613, 14.578], [7.505, 3.5, 20.413], [3.072, 4.715, 10.42], [1.967, 10.221, 19.036], [8.717, 0.48, 15.979], [2.115, 7.92, 17.741], [6.721, 6.727, 17.637], [1.733, 7.497, 15.41], [9.863, 9.302, 18.473], [3.406, 9.081, 15.614], [4.298, 5.663, 18.132], [6.387, 5.755, 19.717], [5.461, 10.014, 14.573], [8.081, 1.076, 12.232], [3.219, 0.683, 11.838], [1.497, 9.106, 13.4], [2.69, 6.991, 12.481]]}, "structure_after_r2SCAN": {"cell_angstrom": [10.5, 10.5, 30.0], "elements": "Si Si O O Si O O Si O Si Si Si O O O O Si Si O O O O Si O O O O O Si O Si O O O O O Si O Si O Si O O O O O O O O O Si O Si Si Si Si O Si O O O O O Si Si O O O O O O Si O Hf O Hf O O O O O O O O O Hf O Hf Hf O O O O O O Hf Hf O Hf Hf O O O O O O Hf Hf O Hf Hf Hf O O Hf O Hf O O Hf O Hf O O Hf Hf O Hf O O O O O O Hf O O O O Hf O Hf O O La La O La O La O O O La La O O O O La La O O O", "tags": "01100001000110100010110101011010010101101011100000010111000111101101010122212111112121121221121211112112222111212221222222221211222111221122111111111111111111111111", "positions_angstrom": [[4.136, 7.156, 6.538], [9.251, 1.989, 15.18], [7.654, 3.142, 11.367], [8.192, 3.64, 8.856], [0.783, 10.255, 6.19], [3.46, 0.611, 9.222], [5.888, 6.121, 8.757], [4.128, 7.422, 12.238], [10.328, 5.417, 8.135], [1.398, 2.364, 6.684], [1.23, 7.497, 6.109], [7.822, 8.023, 13.474], [0.053, 2.282, 16.123], [1.045, 3.868, 6.26], [3.758, 3.25, 11.959], [9.166, 0.664, 9.055], [3.33, 0.616, 7.615], [4.938, 7.411, 9.153], [4.636, 8.763, 12.824], [4.761, 0.127, 7.075], [4.768, 6.044, 12.818], [6.699, 7.09, 14.284], [5.347, 4.935, 7.735], [8.819, 6.254, 18.818], [4.253, 4.158, 8.644], [9.155, 8.041, 14.396], [7.31, 9.97, 7.291], [1.348, 6.247, 9.961], [9.291, 6.875, 11.122], [4.71, 5.647, 6.419], [8.703, 3.81, 10.389], [0.608, 2.029, 8.065], [0.932, 1.259, 5.555], [1.016, 0.782, 10.318], [3.703, 7.352, 8.097], [3.782, 1.549, 14.144], [5.804, 9.42, 7.359], [5.702, 1.262, 12.531], [3.507, 5.389, 16.494], [8.168, 1.87, 6.91], [10.46, 1.6, 9.454], [9.794, 10.191, 6.786], [8.375, 3.345, 15.142], [9.702, 1.528, 13.701], [2.135, 9.078, 10.726], [0.265, 6.257, 5.666], [1.03, 7.616, 7.739], [5.348, 8.243, 6.291], [2.071, 10.156, 7.208], [5.714, 8.797, 8.863], [7.937, 3.423, 7.283], [10.054, 2.832, 10.408], [8.584, 0.428, 7.533], [2.504, 0.158, 10.497], [4.183, 1.844, 12.58], [1.444, 8.316, 12.019], [6.418, 3.913, 7.106], [10.377, 4.962, 6.573], [2.784, 7.264, 5.681], [4.37, 7.178, 10.627], [0.051, 7.493, 11.928], [9.175, 5.271, 10.915], [6.148, 2.278, 15.905], [0.256, 6.779, 8.904], [5.56, 5.913, 14.216], [8.009, 7.368, 11.98], [2.973, 2.084, 6.985], [9.465, 7.494, 9.608], [0.846, 8.879, 5.339], [1.945, 5.616, 16.167], [8.918, 4.305, 6.328], [6.837, 3.719, 15.593], [3.262, 0.81, 24.438], [9.882, 7.808, 22.975], [5.748, 2.559, 22.675], [7.898, 5.744, 20.464], [5.746, 6.058, 22.682], [4.518, 4.263, 20.859], [6.904, 4.855, 16.724], [7.088, 9.119, 16.396], [4.542, 6.29, 15.481], [4.508, 8.755, 18.564], [0.496, 9.556, 22.682], [7.347, 9.553, 13.318], [0.494, 6.059, 22.688], [0.147, 7.628, 18.769], [8.705, 1.668, 18.328], [1.969, 2.559, 24.067], [7.006, 0.732, 17.405], [8.51, 4.307, 24.443], [8.471, 2.564, 22.479], [6.134, 4.424, 14.285], [9.539, 4.332, 20.802], [3.224, 2.565, 22.483], [3.65, 2.538, 19.073], [9.881, 4.308, 22.972], [3.068, 9.709, 17.509], [2.444, 1.182, 16.823], [5.542, 2.499, 20.233], [8.744, 2.465, 20.281], [5.746, 9.557, 22.68], [4.579, 0.69, 20.805], [7.213, 1.16, 20.657], [3.222, 9.556, 22.486], [3.26, 4.308, 24.441], [8.468, 6.057, 22.486], [1.968, 6.057, 24.072], [0.195, 0.887, 17.783], [4.402, 7.744, 20.907], [8.525, 9.668, 20.283], [1.968, 9.557, 24.07], [9.068, 9.054, 16.157], [8.51, 0.811, 24.433], [8.509, 7.808, 24.445], [7.217, 9.556, 24.068], [7.134, 8.205, 20.652], [9.885, 0.808, 22.966], [6.069, 4.307, 24.493], [3.219, 6.057, 22.485], [7.219, 2.559, 24.063], [3.259, 7.807, 24.44], [4.634, 0.809, 22.968], [6.071, 0.81, 24.493], [0.819, 4.306, 24.499], [4.132, 6.0, 19.998], [7.217, 6.057, 24.07], [0.344, 10.04, 16.034], [4.214, 2.202, 17.171], [0.822, 0.809, 24.493], [0.819, 7.81, 24.502], [6.069, 7.809, 24.495], [6.93, 9.906, 18.898], [5.995, 2.19, 18.36], [0.517, 2.58, 18.95], [4.631, 4.308, 22.968], [8.471, 9.554, 22.485], [9.927, 7.352, 16.822], [1.133, 5.943, 19.069], [0.497, 2.56, 22.68], [4.632, 7.806, 22.969], [3.85, 3.868, 16.214], [5.455, 9.347, 20.214], [4.94, 0.282, 16.93], [9.881, 8.122, 20.635], [0.059, 4.556, 17.783], [2.051, 1.63, 20.486], [9.875, 0.787, 20.842], [1.613, 0.818, 14.478], [7.15, 3.825, 20.25], [3.105, 4.795, 10.444], [1.653, 10.502, 18.914], [8.441, 0.717, 15.855], [1.784, 8.184, 17.634], [6.408, 6.947, 17.469], [1.397, 7.726, 15.298], [9.534, 9.586, 18.311], [3.124, 9.285, 15.518], [3.982, 5.897, 17.967], [6.043, 6.088, 19.574], [5.285, 10.106, 14.56], [7.916, 1.08, 12.109], [3.156, 0.745, 11.831], [1.269, 9.31, 13.258], [2.526, 7.145, 12.47]]}, "run_times": ["melt and quench of 2 cells with the learned potential PET-MAD, 64 runs (164 atoms): 2,375 to 5,383 s each on 4 vCPUs (AMD EPYC, Intel Xeon).", "r²SCAN relaxation, 128 runs (164 atoms): 133 to 978 s each on 16 vCPUs (AMD EPYC, Intel Xeon).", "HSE06 single point, 4 runs (164 atoms): 462 to 799 s each on 16 vCPUs (AMD EPYC, Intel Xeon)."]}